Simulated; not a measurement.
{"material": "amorphous Si₆₈N₃₂ at 2.447 g/cm³", "nominal_atomic_percent": {"N": 32.0, "Si": 68.0}, "how_its_cells_were_made": "Learned potentials (NEPs) cooled 6 melts of about 100 atoms (starting temperature 3100 to 3300 K) at 5.5 to 23 K/ps, at the stated density. Of several coolings of each, the amorphous one of lowest energy was annealed by the learned potential PET-MAD. The amorphous ones were 5 from NEP89 and 1 from the NEP fitted to PBEsol. VASP, in r²SCAN+rVV10 without spin, then relaxed each glass's atoms at 0 K. Springs hindered gas molecules from forming while it was hot. The density is an input. So fast a quench leaves far more dangling bonds than a real film has, and the composition may really crystallise or unmix.", "cells": 6, "density": {"method": "It's an input.", "g_per_cm3": 2.45}, "pressure": {"method": "The static pressure at that density, in r²SCAN+rVV10 by our DFT code.", "known_error": "It was within 1.5 GPa of VASP's in 19 films. It depends on the quench, and isn't a prediction of a deposited film's stress.", "gpa": -4.1}, "thermal_conductivity": {"method": "Calculated by the harmonic theory of Allen and Feldman, in r²SCAN+rVV10 without spin, by our plane-wave PAW DFT code. That relaxed each cell's atoms again at its volume, to 0.003 eV/Å, and found its force constants by perturbation theory, at 500 eV and the k-point (¼, ¼, ¼). They were interpolated to 4×4×4 wavevectors, with the long-ranged forces of the Born charges. Those forces are left out in cells 1, 2, 3 and 6, where the filled and empty levels at that k-point, which may be a defect's, lie within 0.5 eV, and the levels there are smeared by 0.05 eV. A mode's diffusivity sums its couplings to the others by the heat flux, and we gave that sum's delta function a Gaussian's standard deviation of 1.3 meV, which is four spacings of the lower half of the modes. The modes have Bose–Einstein statistics, and the structure is frozen at every temperature. Anharmonicity, the long free paths of sound waves, any electrons' heat and a film's interfaces are left out.", "known_error": "It failed its check, and can read far too low. For 17 films of silicon nitride, silicon and carbon at room temperature, it gave a median 0.7 of the measured value, and 0.4 to 1.0 for eight in ten. It told them apart no better than one constant does. Hydrogenated silicon came out at a third of the measured value, and a bulk diamond-like carbon at under a tenth. Three carbon films read 0.8 to 1.5 at room temperature, and 0.4 to 0.9 at 100 K.", "numerical_tests": "In tests on ten networks' cells, more k-points moved the value at 300 K by 1% or less, and the Born charges' forces by up to 3%. Twice the atoms raised silicon's by 11%. VASP's force constants, with our own sum, agreed within about 1% in one cell.", "cautions": ["Some of these results are doubtful; see the notes after them."], "at_300_k_w_per_m_k": 0.846, "its_standard_error_over_the_cells": 0.009, "by_cell_at_300_k_w_per_m_k": {"1": 0.875, "2": 0.835, "3": 0.867, "4": 0.821, "5": 0.854, "6": 0.824}, "thermal_diffusivity_at_300_k_mm2_per_s": 0.478, "by_temperature_w_per_m_k": {"100 K": 0.426, "150 K": 0.608, "200 K": 0.723, "250 K": 0.797, "300 K": 0.846, "400 K": 0.905, "500 K": 0.936, "600 K": 0.955}, "notes_on_the_results": {"cautions": ["In every cell, halving or doubling the Gaussian changes the value at 100 K by 14 to 19%."]}}, "minimum_thermal_conductivity": {"method": "Cahill and Pohl's formula, for comparison, with the speeds of sound from Voigt's averages of VASP's r²SCAN+rVV10 elastic constants. For those a learned potential proposed how the ions follow a strain.", "known_error": "For 17 films, the value at 300 K was a median 0.75 of the measured one, and 0.55 to 1.5 for eight in ten. It told them apart no better than one constant does.", "longitudinal_and_transverse_speeds_km_per_s": [8.32, 5.01], "at_300_k_w_per_m_k": 1.2, "at_high_temperature_w_per_m_k": 1.6}, "thermodynamics": {"method": "Our harmonic sums over the same r²SCAN+rVV10 modes of our DFT code, at constant volume.", "known_error": "They weren't checked against measurements. They leave out anharmonicity, expansion, the glass transition and the configurational entropy.", "heat_capacity_j_per_g_k": {"100 K": 0.235, "150 K": 0.402, "200 K": 0.538, "250 K": 0.643, "300 K": 0.723, "400 K": 0.833, "500 K": 0.899, "600 K": 0.941}, "vibrational_entropy_at_300_k_j_per_k_and_mole_of_atoms": 15.0, "zero_point_energy_mev_per_atom": 83.8}, "vibrations": {"method": "Our sums over the same harmonic r²SCAN+rVV10 modes and Allen–Feldman diffusivities of our DFT code, with the cells pooled. A participation ratio is 1 where all atoms share a mode's energy equally.", "known_error": "They weren't checked against measurements. In four cells of various glasses, VASP's wavenumbers agreed within about 5 cm⁻¹ (root mean square). So small a cell describes the lowest band poorly, and overstates a localised mode's participation ratio.", "columns": ["per cent of the modes", "their mean diffusivity in mm²/s", "per cent of the conductivity at 300 K", "their mean participation ratio at Γ", "per cent of the infrared intensity at Γ, by the Born charges of cells 4 and 5"], "by_wavenumber_per_cm": {"0 to 100": [2.2, 2.171, 14.3, 0.24, 0.2], "100 to 200": [15.2, 0.679, 30.1, 0.41, 1.0], "200 to 300": [15.1, 0.612, 25.1, 0.49, 1.2], "300 to 400": [17.7, 0.418, 18.0, 0.47, 3.4], "400 to 500": [16.4, 0.23, 8.1, 0.36, 5.0], "500 to 600": [8.4, 0.158, 2.4, 0.24, 4.2], "600 to 700": [4.6, 0.111, 0.8, 0.19, 4.1], "700 to 800": [5.8, 0.054, 0.3, 0.09, 25.3], "800 to 900": [7.7, 0.083, 0.6, 0.13, 33.4], "900 to 1000": [5.5, 0.09, 0.3, 0.12, 17.4], "1000 to 1100": [1.2, 0.049, 0.0, 0.06, 2.8], "1100 to 1200": [0.3, 0.013, 0.0, 0.03, 2.0]}}, "run_times": ["r²SCAN+rVV10 relaxation, perturbation theory and Allen–Feldman sums in our DFT code, 4 runs (100 atoms): 644 to 708 s each on 16 vCPUs (AMD EPYC).", "r²SCAN+rVV10 relaxation, perturbation theory with a field and Allen–Feldman sums in our DFT code, 2 runs (100 atoms): 812 to 945 s each on 16 vCPUs (AMD EPYC)."]}